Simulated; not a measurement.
{"formula": "C16H12N2", "space_group": "P2_1/c", "property": "spin–orbit splittings at the band edges", "method": {"name": "r²SCAN with spin–orbit coupling", "program": "dft", "known_error": "In our tests on 11 semiconductors with no atom heavier than tellurium, r²SCAN's split-off energies were typically 5% under the measured ones (in Carrier and Wei, arXiv:cond-mat/0403409), while its gaps are usually too narrow, and its spin splittings have had only one test against measurement (Sakano et al., arXiv:1205.3005)."}, "notes": ["The bands, and so the gap, were made self-consistent with spin–orbit coupling, with no atom moved.", "The crystal has an inversion, which with time reversal keeps every level twofold, so no band's spins are split.", "Coordinates of k are in the reciprocal axes of the conventional cell.", "The remaining notes are on the crystal's structure and ground state.", "In a crystal of molecules, the gap in r²SCAN+rVV10 was typically 35 to 45% narrower than by G₀W₀ in our tests."], "structure": {"cell": {"a": 7.67, "b": 5.757, "c": 14.761, "beta": 117.59}, "sites": [["C", "4e", 0.0623, 0.0603, 0.4781], ["C", "4e", 0.1255, 0.0373, 0.2365], ["C", "4e", 0.2774, 0.0373, 0.5498], ["C", "4e", 0.3255, 0.0115, 0.3105], ["C", "4e", 0.3786, 0.2166, 0.6176], ["C", "4e", 0.3786, 0.6666, 0.0523], ["C", "4e", 0.4242, 0.1921, 0.3789], ["C", "4e", 0.4246, 0.6941, 0.8125], ["H", "4e", 0.0216, 0.2438, 0.4648], ["H", "4e", 0.0282, 0.5186, 0.9043], ["H", "4e", 0.3016, 0.1238, 0.1151], ["H", "4e", 0.3016, 0.6963, 0.4979], ["H", "4e", 0.3443, 0.1516, 0.8775], ["H", "4e", 0.347, 0.6666, 0.2597], ["N", "4e", 0.0357, 0.5564, 0.3266]], "relaxed_in": "r²SCAN+rVV10", "starting_structure": "a measured one from the Crystallography Open Database"}, "values": {"r²SCAN_gap_without_the_coupling_eV": 3.76, "r²SCAN_gap_with_the_coupling_eV": 3.76, "valence_top_at": "Γ", "conduction_bottom_at": "zone-boundary point k = (0, 0.5, 0.5)", "valence_spin_splitting_meV": 0, "valence_spin_splitting_coefficient_α_eV_Å": 0, "conduction_spin_splitting_meV": 0, "conduction_spin_splitting_coefficient_α_eV_Å": 0}, "ground_state": {"method": "r²SCAN+rVV10", "program": "dft", "energy_above_hull_meV_per_atom": 208, "magnetic_order": "none"}, "notes_on_the_results": {"notes": ["Without the coupling, neither edge is a threefold level that lies clear of the other bands, so no split-off energy is given.", "The remaining notes are on the crystal's structure and ground state.", "Its volume ends 6% smaller than in the measured structure from which it began. The calculation leaves out thermal and zero-point expansion."]}, "run_times": {"this_property": ["r²SCAN single point, 2 runs (60 atoms): 7 s (18 k-points) and 14 s (80 k-points) on 16 vCPUs (AMD EPYC).", "r²SCAN single point with band energies, 2 runs (60 atoms, 18 k-points): 7 s (bands at 19 k-points) and 19 s (bands at 49 k-points) on 16 vCPUs (AMD EPYC).", "r²SCAN+SOC single point with band energies (60 atoms, 18 k-points, with a search for the band edges over many further k-points): 25 s on 16 vCPUs (AMD EPYC).", "Together these used 19 vCPU-minutes."]}}